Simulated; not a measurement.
{"formula": "CsScF4", "space_group": "Cmcm", "property": "effective masses", "method": {"name": "r²SCAN without spin–orbit coupling or phonons, as the bare bands' conductivity masses, averaged over each edge's carriers at 300 K", "program": "The DFT code and BoltzTraP2 26.3.1", "known_error": "We have no test on bands as narrow as its holes', whose masses depend strongly on the functional, and whose real carriers often hop as small polarons, while in our tests the electrons' masses of 12 semiconductors were 8% off HSE06's."}, "notes": ["A carrier's mass is the harmonic mean over directions.", "The distance to the next band is the least at one k-point, among the states within 0.1 eV of the edge.", "Values are capped at 50 mₑ. A heavier mass is only rough, and the interpolation's noise can make it far too light.", "Coordinates of k are in the reciprocal axes of the conventional cell.", "The remaining notes are on the crystal's structure and ground state.", "The gap of a halide in r²SCAN is typically 25 to 35% too narrow, by our tests."], "caution": "The crystal's structure or ground state is in some doubt; see the notes after the results.", "structure": {"cell": {"a": 4.115, "b": 13.929, "c": 8.119}, "sites": [["Cs", "4c", 0, 0.2714, 0.25], ["Sc", "4a", 0, 0, 0], ["F", "4b", 0, 0.5, 0], ["F", "4c", 0, 0.0231, 0.25], ["F", "8f", 0, 0.14, 0.537]], "relaxed_in": "r²SCAN", "starting_structure": "a calculated one, made by putting other elements into a structure from the Materials Project or the Crystallography Open Database and relaxing it with the learned potential PET-OMat"}, "values": {"electron_mass_mₑ": 2.0, "electron_masses_by_direction_mₑ": {"along a": 1.3, "along c": 1.4, "along b": "over 50"}, "electron_density_of_states_mass_mₑ": 4.0, "effective_density_of_conduction_states_at_300_K_per_cm3": 2e+20, "conduction_bottom_at": "zone-boundary point k = (0, 1, 0)", "distance_to_the_next_conduction_band_eV": 0.47, "hole_mass_mₑ": 5.7, "hole_masses_by_direction_mₑ": {"along a": 2.9, "along c": 10, "along b": 12}, "hole_density_of_states_mass_mₑ": 7.1, "effective_density_of_valence_states_at_300_K_per_cm3": 4.8e+20, "valence_top_at": "near k = (0.47, 0, 0.05)", "distance_to_the_next_valence_band_eV": 0.0}, "ground_state": {"method": "r²SCAN", "program": "dft", "energy_above_hull_meV_per_atom": 9, "magnetic_order": "none"}, "notes_on_the_results": {"notes": ["Electrons, whose edge lies at the zone-boundary point k = (0, 1, 0): 1.29 mₑ along a, 1.36 along c and over 6000 along b, with a harmonic mean of 1.98. Their density-of-states mass, with all bands and valleys, is 3.96 mₑ. At the edge's own wavevector, the next band lies 0.61 eV higher. Among the states within 0.1 eV of the edge, that vertical distance falls to about 0.47 eV.", "The remaining notes are on the crystal's structure and ground state.", "The crystal lies 9 meV per atom above another structure of this formula, one built by analogy with a form of CsVF₄, in space group Pmmn."]}, "run_times": {"this_property": ["r²SCAN single point with band energies, 2 runs (12 atoms, 48 k-points): 7 s (bands at 2 k-points) and 13 s (bands at 56 k-points) on 4 vCPUs (Intel Xeon).", "r²SCAN single point with band energies, 4 runs (12 atoms, 48 k-points): from 9 s (bands at 282 k-points) to 12 s (bands at 320 k-points) on 16 vCPUs, summing to 39 s.", "BoltzTraP2, band interpolation and Boltzmann transport (12 atoms, 10 bands, 491 irreducible k-points): 6 s on 4 vCPUs (Intel Xeon).", "Together these used 12 vCPU-minutes."]}}